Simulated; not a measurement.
{"formula": "Cs2O", "space_group": "R-3m", "property": "point defect", "of": {"defect": "Cs vacancy"}, "method": {"name": "HSE06 supercell at one k-point, with the atoms held where r²SCAN+rVV10 left them after a search in PBEsol, and corrected for its size", "program": "VASP 6.6.1, with our DFT code for the band gap and the permittivities, and pydefect 0.10.1 for the correction", "known_error": "This sort of defect wasn't checked systematically, but donors' levels deeper than 0.1 eV were 0.3 eV from measured ones on average, and anion vacancies' 0.5 eV; it binds localised holes less deeply than our study in r²SCAN, by up to 2 eV in the widest gaps."}, "notes": ["Charges from +1 to −1 were calculated, in a supercell of 48 atoms whose images lie 11.5 Å apart. There, at one mean-value k-point, away from Γ, VASP relaxed eight defect structures with PBEsol, and then, with r²SCAN+rVV10, the best at each charge that the defect held. A relaxation stops, often at its first step in the second functional, once it is predicted to gain under 4 meV more in the first or 8 meV in the second, and that gain is counted. One that runs out of steps may have up to 50 meV left. The size correction (after Kumagai and Oba) uses a static permittivity of 5.5 to 13.6 by axis.", "The remaining notes are on the crystal's structure and ground state.", "The gap in r²SCAN+rVV10 is typically 20 to 30% too narrow, by our tests."], "caution": "Some of these results are doubtful; see the notes after them.", "values": {"stable_charges": null, "transition_levels": null}, "structure": {"cell": {"a": 4.132, "c": 19.421}, "sites": [["Cs", "6c", 0, 0, 0.2553], ["O", "3a", 0, 0, 0]], "relaxed_in": "r²SCAN+rVV10", "starting_structure": "a measured one from the Crystallography Open Database"}, "ground_state": {"method": "r²SCAN+rVV10", "program": "our DFT code", "energy_above_hull_meV_per_atom": 0, "magnetic_order": "none"}, "notes_on_the_results": {"notes": ["VASP then ran HSE06 on four of the defect's structures and on the perfect cell, with the atoms held. Those are the states that were stable in r²SCAN or might become so, and the hybrid hasn't tested any other charge. The valence-band top is the perfect cell's highest level, moved by r²SCAN's step from its k-point to the true top, and the gap of 2.3 eV is HSE06's by our DFT code.", "Its levels in HSE06 aren't settled, since not every run finished soundly.", "Counting from the valence-band top, the study from r²SCAN+rVV10's energies, in the same gap, has (+1/0) at 0.68 eV; (0/−1) at 0.78 eV. That study's energy at a charge of 0 isn't plain r²SCAN's, whose self-interaction tends to spread a carrier. The trapped hole's energy is taken from its orbital, as calculated in the same structure without that carrier.", "These further numbers aren't settled. By HSE06's own states, at +1, 0 and −1, the metastable (0/−1) lies 0.64 eV above the valence-band top, and (+1/−1) lies 0.86 eV above the valence-band top."]}, "run_times": {"this_property": ["Our DFT code, r²SCAN single point, 2 runs (3 atoms): 4 s (108 k-points) and 6 s (500 k-points) on 4 vCPUs (AMD EPYC).", "Our DFT code, r²SCAN single point with band energies, 3 runs (3 atoms, 108 k-points): from 4 s (bands at 11 k-points) to 5 s (bands at 19 k-points) on 4 vCPUs (AMD EPYC), summing to 14 s.", "Our DFT code, HSE06 single point with band energies (3 atoms, 108 k-points, bands at 1 k-point): 6 s on 16 vCPUs (AMD EPYC).", "Our DFT code, r²SCAN single point with band energies (3 atoms, 196 k-points, bands at 4 k-points): 3 s on 4 vCPUs (AMD EPYC 9R45).", "Our DFT code, r²SCAN DFPT Γ-point phonons, permittivity and Born charges with their ground state (3 atoms, 196 k-points, further k-points of its own for the field's response): 29 s on 4 vCPUs (Intel Xeon Platinum 8488C).", "pydefect, finite-size charge corrections, 16 runs: 2 to 4 s each on 4 vCPUs, summing to 39 s.", "Its runs, timed or not, include those on the perfect crystal, and the semilocal search for the defect's structures."]}}